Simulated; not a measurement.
{"material": "amorphous Hf₀.₆Zr₀.₄O₂ on SiGe₃", "family": "amorphous insulators on silicon, germanium and other cubic channels", "design": {"channel": "SiGe3", "host": "Hf", "guest": "Zr", "share": 0.4, "nitrogen": 0}, "what": "one periodic stack of amorphous Hf₀.₆Zr₀.₄O₂ and SiGe₃(001), with two interfaces", "formula": "Hf24Zr16Ge64O96Si24", "method": "A stack is periodic, with two abrupt interfaces on SiGe₃(001), and has no native oxide, interlayer, hydrogen or fixed charge. The insulator has just enough extra anions to take the electrons of the faces' cut bonds. The channel is an unstrained, ordered cell of eight atoms, and not a random alloy. The insulator was melted and quenched between the faces by the learned potential PET-MAD, with every mass set to 25 u, under restraints that keep the channel whole, its back bonds free of anions, the anions apart and the film unpolarised. Then r²SCAN relaxed it for up to about eight steps at one k-point, with the channel's inner planes held, and lined up the two sides by the potentials at their atoms. The insulator's edges are medians over 6 cells of the glass alone, which PET-MAD quenched and r²SCAN relaxed. They are from PBE0 with 1/ε∞ of exact exchange, in one snapshot of PET-MAD's zero-point and 300 K vibrations. The channel's edges are HSE06's at r²SCAN's lattice, with the valence edge raised as spin–orbit coupling raises r²SCAN's. The code is our DFT code, but for the channel's lattice and spin–orbit shift and the glass's ε∞, which are VASP's.", "check_against_measurements": {"summary": "This method failed its check, against internal photoemission from one group on 12 channels and photoemission from seven groups on silicon. Between channels, a change in the insulator's conduction edge over the channel's valence edge was 0.68 eV off (root mean square), where 0.5 was allowed and predicting no change gives 0.70. A change of insulator was 0.69 eV off for electrons, against 0.64, and 0.87 for holes, against 0.92. Without silica, both were about twice as far off as predicting no change. Against internal photoemission, the conduction edges of insulators other than silica lay 0.5 eV too low on silicon, on average, and 0.5 eV too high on germanium. Barriers for holes were 0.7 eV too high on average, and Al₂O₃'s and HfO₂'s on silicon 0.9 to 2.3 eV too high. Nine of the alloy channels weren't compared, SiGe among them. The channel's gap, which the barrier for electrons subtracts, is unchecked, as are the density, the permittivity and the bonds.", "properties": {}}, "caveats": ["The potential feels no long-range field, and it sets where the ions near the interface end up, and so the interface's dipole. Melting eight pairs again in r²SCAN moved their mean barriers by up to 0.7 eV, and the standard errors leave that out.", "A stack has a gap if r²SCAN gives it over 0.3 eV at its one k-point. The others are averaged in, and the mean is unsound if they are the majority.", "By our own rule, a cell is partly crystallised if its cations' strongest Bragg peak is over half a perfect crystal's. Glassy ones have 0.15 to 0.4 of it, and some lie between.", "The hybrid's gaps of these glasses can miss those of real films by about 2 eV either way. Silica's is 9.9 eV against a measured 8.9 (Afanas'ev and Stesmans, 2000)."], "this_stack": {"electron_barrier_ev": 2.113, "hole_barrier_ev": 2.867, "r2scan_gap_at_one_k_point_ev": 1.13}, "mean_of_all_stacks": {"electron_barrier_ev": 2.026, "hole_barrier_ev": 2.954, "percent_with_a_gap": 100.0}, "partly_crystallised": false, "strongest_bragg_peak_of_the_cations": 0.22, "mean_atom_of_the_channel_faces": {"bonds_to_insulator_anions": 2.125, "bonds_to_insulator_cations": 0.0, "bonds_along_the_face": 0.0, "share_with_under_four_bonds": 0.0}, "largest_force_left_ev_angstrom": 0.094, "quench_ps": 14.1, "structure_from_learned_potential": {"lattice_angstrom": [[11.229, 0.0, 0.0], [0.0, 11.229, 0.0], [0.0, 0.0, 30.227]], "sites_fractional": [["Ge", 0.9661, 0.9979, 0.4627], ["Ge", 0.2626, 0.2627, 0.4689], ["Ge", 0.0107, 0.4905, 0.4609], ["Ge", 0.2232, 0.7058, 0.4653], ["Ge", 0.5084, 0.0088, 0.4611], ["Ge", 0.7083, 0.2182, 0.4522], ["Ge", 0.5259, 0.5234, 0.4681], ["Ge", 0.7502, 0.7631, 0.4718], ["Ge", 0.371, 0.1278, 0.418], ["Ge", 0.3728, 0.6138, 0.4173], ["Ge", 0.8578, 0.1133, 0.4095], ["Ge", 0.8709, 0.626, 0.4223], ["Si", 0.1255, 0.3594, 0.4163], ["Si", 0.1217, 0.8755, 0.4249], ["Si", 0.6141, 0.3788, 0.416], ["Si", 0.6258, 0.8717, 0.418], ["Si", 0.2447, 0.9965, 0.3753], ["Si", 0.2456, 0.4904, 0.372], ["Si", 0.7392, 0.9869, 0.3683], ["Si", 0.7479, 0.5001, 0.374], ["Ge", 0.9951, 0.2445, 0.371], ["Ge", 0.001, 0.7514, 0.375], ["Ge", 0.495, 0.2515, 0.3707], ["Ge", 0.4979, 0.7481, 0.373], ["Ge", 0.1264, 0.1236, 0.3251], ["Ge", 0.3736, 0.3764, 0.3251], ["Ge", 0.1264, 0.6236, 0.3251], ["Ge", 0.3736, 0.8764, 0.3251], ["Ge", 0.6264, 0.1236, 0.3251], ["Ge", 0.8736, 0.3764, 0.3251], ["Ge", 0.6264, 0.6236, 0.3251], ["Ge", 0.8736, 0.8764, 0.3251], ["Ge", 0.0014, 0.9986, 0.2776], ["Ge", 0.2486, 0.2514, 0.2776], ["Ge", 0.0014, 0.4986, 0.2776], ["Ge", 0.2486, 0.7514, 0.2776], ["Ge", 0.5014, 0.9986, 0.2776], ["Ge", 0.7486, 0.2514, 0.2776], ["Ge", 0.5014, 0.4986, 0.2776], ["Ge", 0.7486, 0.7514, 0.2776], ["Ge", 0.3736, 0.1236, 0.2312], ["Ge", 0.3736, 0.6236, 0.2312], ["Ge", 0.8736, 0.1236, 0.2312], ["Ge", 0.8736, 0.6236, 0.2312], ["Si", 0.1264, 0.3764, 0.2311], ["Si", 0.1264, 0.8764, 0.2311], ["Si", 0.6264, 0.3764, 0.2311], ["Si", 0.6264, 0.8764, 0.2311], ["Si", 0.2486, 0.9986, 0.1858], ["Si", 0.2486, 0.4986, 0.1858], ["Si", 0.7486, 0.9986, 0.1858], ["Si", 0.7486, 0.4986, 0.1858], ["Ge", 0.0014, 0.2514, 0.1857], ["Ge", 0.0014, 0.7514, 0.1857], ["Ge", 0.5014, 0.2514, 0.1857], ["Ge", 0.5014, 0.7514, 0.1857], ["Ge", 0.1264, 0.1236, 0.1393], ["Ge", 0.3736, 0.3764, 0.1393], ["Ge", 0.1264, 0.6236, 0.1393], ["Ge", 0.3736, 0.8764, 0.1393], ["Ge", 0.6264, 0.1236, 0.1393], ["Ge", 0.8736, 0.3764, 0.1393], ["Ge", 0.6264, 0.6236, 0.1393], ["Ge", 0.8736, 0.8764, 0.1393], ["Ge", 0.0059, 0.0008, 0.0912], ["Ge", 0.2548, 0.2472, 0.0908], ["Ge", 0.0004, 0.4997, 0.0893], ["Ge", 0.248, 0.7518, 0.0908], ["Ge", 0.5052, 0.9964, 0.0888], ["Ge", 0.7497, 0.2547, 0.0876], ["Ge", 0.5077, 0.4949, 0.093], ["Ge", 0.7526, 0.7487, 0.0897], ["Ge", 0.3803, 0.1212, 0.0406], ["Ge", 0.3796, 0.6158, 0.0484], ["Ge", 0.8857, 0.1321, 0.0423], ["Ge", 0.883, 0.6315, 0.0396], ["Si", 0.1353, 0.3789, 0.0461], ["Si", 0.1475, 0.8971, 0.0454], ["Si", 0.6313, 0.3911, 0.0407], ["Si", 0.6374, 0.8786, 0.0418], ["Si", 0.2503, 0.0395, 0.9836], ["Si", 0.2708, 0.4854, 0.0012], ["Si", 0.7867, 0.9857, 0.999], ["Si", 0.7396, 0.5283, 0.993], ["Ge", 0.0472, 0.2372, 0.9938], ["Ge", 0.0044, 0.7911, 0.0], ["Ge", 0.4865, 0.2789, 0.995], ["Ge", 0.5169, 0.7276, 0.0003], ["Hf", 0.266, 0.3022, 0.9167], ["Zr", 0.8935, 0.2439, 0.54], ["O", 0.3693, 0.2015, 0.866], ["O", 0.4821, 0.1854, 0.6123], ["O", 0.5682, 0.932, 0.7603], ["O", 0.1149, 0.0899, 0.9901], ["Hf", 0.7526, 0.9419, 0.7687], ["Hf", 0.4741, 0.8391, 0.8036], ["O", 0.875, 0.8117, 0.6155], ["Hf", 0.3205, 0.0058, 0.889], ["Hf", 0.7476, 0.0402, 0.8939], ["O", 0.7987, 0.4596, 0.9511], ["Zr", 0.7619, 0.4527, 0.629], ["Hf", 0.8631, 0.761, 0.6783], ["O", 0.5019, 0.5151, 0.5281], ["O", 0.0246, 0.2377, 0.6816], ["O", 0.4638, 0.2554, 0.7072], ["O", 0.5179, 0.7589, 0.5773], ["O", 0.1084, 0.924, 0.7759], ["Zr", 0.1735, 0.7601, 0.8191], ["O", 0.2298, 0.5929, 0.7863], ["O", 0.1809, 0.4856, 0.6751], ["Zr", 0.7392, 0.2021, 0.8089], ["Zr", 0.8146, 0.9197, 0.5643], ["Hf", 0.3391, 0.0838, 0.6411], ["O", 0.0349, 0.7048, 0.5654], ["O", 0.7986, 0.5527, 0.569], ["O", 0.1842, 0.0394, 0.6145], ["Hf", 0.8132, 0.4649, 0.8855], ["O", 0.3194, 0.3946, 0.4945], ["Zr", 0.2617, 0.1955, 0.8088], ["Zr", 0.5854, 0.6289, 0.6964], ["O", 0.8633, 0.3137, 0.8523], ["O", 0.7774, 0.1314, 0.66], ["O", 0.2763, 0.2635, 0.6407], ["O", 0.9871, 0.9712, 0.5715], ["O", 0.6735, 0.2003, 0.8763], ["O", 0.5555, 0.6971, 0.76], ["O", 0.8556, 0.8901, 0.7198], ["Hf", 0.3014, 0.4931, 0.8345], ["O", 0.0812, 0.7551, 0.9503], ["Zr", 0.6757, 0.1646, 0.6101], ["O", 0.3718, 0.0979, 0.7751], ["O", 0.2545, 0.7321, 0.606], ["O", 0.0182, 0.4424, 0.7616], ["O", 0.2408, 0.1698, 0.5143], ["Hf", 0.512, 0.0925, 0.7342], ["Hf", 0.4459, 0.3462, 0.6449], ["O", 0.6891, 0.1253, 0.745], ["O", 0.7305, 0.7746, 0.5319], ["O", 0.7634, 0.5864, 0.685], ["O", 0.8056, 0.5555, 0.7968], ["Hf", 0.5307, 0.3093, 0.8742], ["O", 0.0015, 0.114, 0.5017], ["O", 0.5668, 0.2734, 0.8006], ["O", 0.2842, 0.922, 0.9526], ["Hf", 0.8698, 0.1997, 0.7097], ["O", 0.9599, 0.6193, 0.7077], ["O", 0.796, 0.2966, 0.4892], ["O", 0.2439, 0.8477, 0.8749], ["O", 0.7828, 0.3075, 0.5863], ["O", 0.0061, 0.8389, 0.8463], ["O", 0.4553, 0.7399, 0.944], ["O", 0.3994, 0.9462, 0.6037], ["O", 0.4449, 0.4911, 0.6947], ["Zr", 0.1814, 0.8797, 0.7185], ["O", 0.9113, 0.0602, 0.8749], ["O", 0.4516, 0.7246, 0.6667], ["O", 0.3148, 0.3553, 0.7821], ["O", 0.6176, 0.5688, 0.6211], ["Hf", 0.1054, 0.3374, 0.6366], ["O", 0.6399, 0.4824, 0.747], ["O", 0.6436, 0.4517, 0.8622], ["O", 0.2391, 0.5678, 0.9597], ["Hf", 0.0188, 0.023, 0.824], ["O", 0.1851, 0.065, 0.8522], ["O", 0.8816, 0.8852, 0.9816], ["O", 0.5226, 0.2696, 0.9386], ["O", 0.0309, 0.6861, 0.7848], ["O", 0.6225, 0.3375, 0.6404], ["Hf", 0.6298, 0.5914, 0.807], ["O", 0.1966, 0.9091, 0.5443], ["Hf", 0.9009, 0.698, 0.83], ["Zr", 0.2445, 0.7319, 0.9287], ["Hf", 0.8422, 0.4832, 0.736], ["Hf", 0.1296, 0.083, 0.5537], ["O", 0.7881, 0.1023, 0.5557], ["Hf", 0.3604, 0.8401, 0.5524], ["Zr", 0.1197, 0.5723, 0.7323], ["O", 0.6413, 0.6292, 0.4821], ["O", 0.1017, 0.2998, 0.9425], ["Zr", 0.0847, 0.8413, 0.6022], ["O", 0.4681, 0.5041, 0.8073], ["O", 0.0488, 0.2369, 0.5805], ["O", 0.966, 0.5249, 0.8576], ["O", 0.8428, 0.3073, 0.7676], ["O", 0.3092, 0.6853, 0.5166], ["O", 0.2977, 0.1337, 0.9418], ["O", 0.4406, 0.9259, 0.5033], ["Hf", 0.6176, 0.7247, 0.9068], ["O", 0.158, 0.4656, 0.5765], ["O", 0.1784, 0.36, 0.8547], ["Zr", 0.5478, 0.8692, 0.6363], ["O", 0.7076, 0.0262, 0.8272], ["O", 0.2331, 0.6329, 0.8699], ["O", 0.6834, 0.8764, 0.9065], ["O", 0.0586, 0.8415, 0.6698], ["O", 0.7655, 0.6444, 0.8797], ["O", 0.8889, 0.0726, 0.778], ["Zr", 0.309, 0.619, 0.6525], ["Zr", 0.305, 0.5103, 0.5445], ["O", 0.6099, 0.1198, 0.482], ["O", 0.0779, 0.2015, 0.7996], ["O", 0.7644, 0.7867, 0.8027], ["O", 0.9748, 0.4242, 0.5131], ["O", 0.6658, 0.967, 0.6014], ["O", 0.2808, 0.0052, 0.6969], ["O", 0.3422, 0.3669, 0.9796], ["O", 0.8629, 0.9021, 0.4907], ["O", 0.6437, 0.6316, 0.9717], ["O", 0.7326, 0.0663, 0.96], ["O", 0.6741, 0.7872, 0.6748], ["O", 0.2274, 0.7052, 0.7051], ["O", 0.3128, 0.8206, 0.7809], ["O", 0.1235, 0.5895, 0.4842], ["Hf", 0.0109, 0.3621, 0.8202], ["O", 0.8194, 0.3612, 0.6877], ["Zr", 0.9867, 0.5401, 0.566], ["O", 0.3787, 0.4864, 0.6067], ["Hf", 0.4813, 0.3869, 0.7544], ["O", 0.3863, 0.4235, 0.8895], ["O", 0.4569, 0.9502, 0.8548], ["Hf", 0.6309, 0.6287, 0.5577], ["O", 0.9594, 0.456, 0.6236], ["O", 0.5363, 0.7102, 0.8483], ["O", 0.5065, 0.017, 0.675]]}, "structure_after_r2scan": {"lattice_angstrom": [[11.229, 0.0, 0.0], [0.0, 11.229, 0.0], [0.0, 0.0, 30.227]], "sites_fractional": [["Ge", 0.9635, 0.9978, 0.4637], ["Ge", 0.2606, 0.2629, 0.4687], ["Ge", 0.0112, 0.4929, 0.4618], ["Ge", 0.222, 0.7072, 0.4661], ["Ge", 0.5096, 0.0109, 0.4612], ["Ge", 0.7076, 0.2205, 0.4539], ["Ge", 0.524, 0.524, 0.4683], ["Ge", 0.7479, 0.7636, 0.4725], ["Ge", 0.3716, 0.1296, 0.4186], ["Ge", 0.3714, 0.6158, 0.4183], ["Ge", 0.8575, 0.1161, 0.4109], ["Ge", 0.8706, 0.6272, 0.4241], ["Si", 0.1238, 0.3613, 0.4172], ["Si", 0.1209, 0.8777, 0.4263], ["Si", 0.6148, 0.3793, 0.4167], ["Si", 0.6261, 0.8734, 0.4188], ["Si", 0.2453, 0.9976, 0.3752], ["Si", 0.2466, 0.4907, 0.3721], ["Si", 0.7404, 0.9884, 0.3686], ["Si", 0.7484, 0.5011, 0.3741], ["Ge", 0.9956, 0.2454, 0.3708], ["Ge", 0.0011, 0.7518, 0.3755], ["Ge", 0.4961, 0.2522, 0.3706], ["Ge", 0.4987, 0.7487, 0.373], ["Ge", 0.1264, 0.1236, 0.3251], ["Ge", 0.3736, 0.3764, 0.3251], ["Ge", 0.1264, 0.6236, 0.3251], ["Ge", 0.3736, 0.8764, 0.3251], ["Ge", 0.6264, 0.1236, 0.3251], ["Ge", 0.8736, 0.3764, 0.3251], ["Ge", 0.6264, 0.6236, 0.3251], ["Ge", 0.8736, 0.8764, 0.3251], ["Ge", 0.0014, 0.9986, 0.2776], ["Ge", 0.2486, 0.2514, 0.2776], ["Ge", 0.0014, 0.4986, 0.2776], ["Ge", 0.2486, 0.7514, 0.2776], ["Ge", 0.5014, 0.9986, 0.2776], ["Ge", 0.7486, 0.2514, 0.2776], ["Ge", 0.5014, 0.4986, 0.2776], ["Ge", 0.7486, 0.7514, 0.2776], ["Ge", 0.3736, 0.1236, 0.2312], ["Ge", 0.3736, 0.6236, 0.2312], ["Ge", 0.8736, 0.1236, 0.2312], ["Ge", 0.8736, 0.6236, 0.2312], ["Si", 0.1264, 0.3764, 0.2311], ["Si", 0.1264, 0.8764, 0.2311], ["Si", 0.6264, 0.3764, 0.2311], ["Si", 0.6264, 0.8764, 0.2311], ["Si", 0.2486, 0.9986, 0.1858], ["Si", 0.2486, 0.4986, 0.1858], ["Si", 0.7486, 0.9986, 0.1858], ["Si", 0.7486, 0.4986, 0.1858], ["Ge", 0.0014, 0.2514, 0.1857], ["Ge", 0.0014, 0.7514, 0.1857], ["Ge", 0.5014, 0.2514, 0.1857], ["Ge", 0.5014, 0.7514, 0.1857], ["Ge", 0.1264, 0.1236, 0.1393], ["Ge", 0.3736, 0.3764, 0.1393], ["Ge", 0.1264, 0.6236, 0.1393], ["Ge", 0.3736, 0.8764, 0.1393], ["Ge", 0.6264, 0.1236, 0.1393], ["Ge", 0.8736, 0.3764, 0.1393], ["Ge", 0.6264, 0.6236, 0.1393], ["Ge", 0.8736, 0.8764, 0.1393], ["Ge", 0.0046, 0.0025, 0.0916], ["Ge", 0.254, 0.2479, 0.0911], ["Ge", 0.998, 0.5013, 0.0907], ["Ge", 0.2469, 0.7526, 0.0914], ["Ge", 0.5025, 0.9979, 0.0891], ["Ge", 0.7486, 0.2548, 0.0887], ["Ge", 0.5064, 0.4962, 0.0936], ["Ge", 0.7507, 0.7499, 0.09], ["Ge", 0.3765, 0.1213, 0.0401], ["Ge", 0.3769, 0.6162, 0.0491], ["Ge", 0.8814, 0.1315, 0.0431], ["Ge", 0.882, 0.6322, 0.0403], ["Si", 0.1311, 0.3804, 0.0478], ["Si", 0.1459, 0.8972, 0.0456], ["Si", 0.6286, 0.3902, 0.0415], ["Si", 0.6337, 0.8796, 0.0418], ["Si", 0.2431, 0.0358, 0.9859], ["Si", 0.2664, 0.4861, 0.0031], ["Si", 0.7826, 0.9867, 0.9997], ["Si", 0.7371, 0.5285, 0.9959], ["Ge", 0.0448, 0.2372, 0.9966], ["Ge", 0.0011, 0.7929, 0.0015], ["Ge", 0.481, 0.2807, 0.9966], ["Ge", 0.5145, 0.7268, 0.0016], ["Hf", 0.2592, 0.3005, 0.9184], ["Zr", 0.8909, 0.2452, 0.5412], ["O", 0.3631, 0.2012, 0.8676], ["O", 0.4794, 0.1875, 0.6133], ["O", 0.5669, 0.9364, 0.7617], ["O", 0.1078, 0.0897, 0.9916], ["Hf", 0.7518, 0.9481, 0.7693], ["Hf", 0.4741, 0.8443, 0.8054], ["O", 0.8718, 0.8137, 0.6162], ["Hf", 0.3195, 0.0057, 0.8903], ["Hf", 0.7413, 0.0407, 0.8941], ["O", 0.7965, 0.4606, 0.9539], ["Zr", 0.7596, 0.4538, 0.6306], ["Hf", 0.8604, 0.7634, 0.6788], ["O", 0.4988, 0.515, 0.5284], ["O", 0.0213, 0.2423, 0.6828], ["O", 0.4607, 0.2582, 0.7081], ["O", 0.5154, 0.7586, 0.5783], ["O", 0.1047, 0.9228, 0.776], ["Zr", 0.1754, 0.7615, 0.8197], ["O", 0.232, 0.597, 0.7869], ["O", 0.1781, 0.4884, 0.6762], ["Zr", 0.7301, 0.2074, 0.8106], ["Zr", 0.8128, 0.9207, 0.5649], ["Hf", 0.3361, 0.086, 0.6416], ["O", 0.0314, 0.7052, 0.5668], ["O", 0.795, 0.5517, 0.5701], ["O", 0.1816, 0.0419, 0.6152], ["Hf", 0.8093, 0.4648, 0.8882], ["O", 0.3152, 0.3944, 0.4956], ["Zr", 0.2566, 0.1954, 0.8101], ["Zr", 0.5831, 0.6316, 0.6981], ["O", 0.855, 0.3118, 0.8551], ["O", 0.7763, 0.1326, 0.662], ["O", 0.2742, 0.2664, 0.642], ["O", 0.9858, 0.971, 0.5716], ["O", 0.6642, 0.2019, 0.8781], ["O", 0.5585, 0.7019, 0.7623], ["O", 0.8503, 0.8928, 0.7196], ["Hf", 0.2901, 0.4913, 0.8357], ["O", 0.0764, 0.7571, 0.9512], ["Zr", 0.6742, 0.1649, 0.6118], ["O", 0.3707, 0.1022, 0.7767], ["O", 0.2514, 0.7357, 0.6077], ["O", 0.0163, 0.4453, 0.763], ["O", 0.2369, 0.1695, 0.5139], ["Hf", 0.5086, 0.0945, 0.7345], ["Hf", 0.4438, 0.3486, 0.6453], ["O", 0.6842, 0.134, 0.7463], ["O", 0.728, 0.7742, 0.5327], ["O", 0.7612, 0.5881, 0.6867], ["O", 0.7986, 0.5702, 0.7962], ["Hf", 0.5231, 0.3114, 0.8751], ["O", 0.9963, 0.1151, 0.5029], ["O", 0.5601, 0.2804, 0.8027], ["O", 0.2783, 0.9202, 0.9537], ["Hf", 0.8666, 0.2038, 0.7112], ["O", 0.9581, 0.6245, 0.7098], ["O", 0.7868, 0.3008, 0.4931], ["O", 0.2571, 0.8423, 0.8753], ["O", 0.7863, 0.3065, 0.5898], ["O", 0.0161, 0.8367, 0.8494], ["O", 0.4536, 0.7381, 0.9458], ["O", 0.3967, 0.9466, 0.6049], ["O", 0.4399, 0.4941, 0.696], ["Zr", 0.1802, 0.8829, 0.7187], ["O", 0.906, 0.053, 0.8756], ["O", 0.449, 0.7264, 0.6685], ["O", 0.306, 0.3562, 0.783], ["O", 0.6154, 0.5693, 0.6225], ["Hf", 0.1032, 0.3401, 0.6373], ["O", 0.6321, 0.483, 0.7488], ["O", 0.6392, 0.4546, 0.8649], ["O", 0.2332, 0.568, 0.9617], ["Hf", 0.0162, 0.0207, 0.8249], ["O", 0.1833, 0.0592, 0.8528], ["O", 0.8784, 0.8863, 0.9832], ["O", 0.513, 0.2722, 0.9399], ["O", 0.0311, 0.6838, 0.7874], ["O", 0.6205, 0.3378, 0.6413], ["Hf", 0.6206, 0.5874, 0.8086], ["O", 0.1966, 0.9116, 0.5452], ["Hf", 0.9031, 0.7011, 0.8328], ["Zr", 0.2388, 0.7308, 0.9296], ["Hf", 0.8408, 0.489, 0.7379], ["Hf", 0.1266, 0.0838, 0.5541], ["O", 0.7867, 0.1033, 0.5576], ["Hf", 0.3611, 0.8437, 0.5526], ["Zr", 0.1177, 0.5747, 0.7338], ["O", 0.6381, 0.6303, 0.4832], ["O", 0.0969, 0.3007, 0.9452], ["Zr", 0.0845, 0.8423, 0.6026], ["O", 0.4592, 0.5041, 0.8095], ["O", 0.0475, 0.2385, 0.5815], ["O", 0.9589, 0.5197, 0.8576], ["O", 0.8444, 0.3123, 0.7711], ["O", 0.3082, 0.6884, 0.5175], ["O", 0.2897, 0.1321, 0.9435], ["O", 0.4422, 0.9296, 0.5044], ["Hf", 0.6169, 0.7245, 0.9084], ["O", 0.1556, 0.4686, 0.5778], ["O", 0.1698, 0.3564, 0.8558], ["Zr", 0.5452, 0.8704, 0.6371], ["O", 0.7005, 0.0339, 0.8277], ["O", 0.2212, 0.6305, 0.8712], ["O", 0.6786, 0.8773, 0.9085], ["O", 0.0571, 0.8459, 0.6702], ["O", 0.766, 0.6453, 0.8824], ["O", 0.8856, 0.0746, 0.7791], ["Zr", 0.3064, 0.6207, 0.6533], ["Zr", 0.3021, 0.5114, 0.5445], ["O", 0.6094, 0.1214, 0.4832], ["O", 0.0727, 0.1979, 0.8015], ["O", 0.7806, 0.8074, 0.8074], ["O", 0.9732, 0.4257, 0.5138], ["O", 0.6647, 0.9669, 0.6028], ["O", 0.2822, 0.0097, 0.6984], ["O", 0.3359, 0.3669, 0.9818], ["O", 0.8606, 0.9017, 0.4917], ["O", 0.6424, 0.6319, 0.9747], ["O", 0.7306, 0.0676, 0.9604], ["O", 0.6709, 0.787, 0.6758], ["O", 0.2238, 0.7077, 0.706], ["O", 0.3144, 0.8263, 0.7818], ["O", 0.1234, 0.5914, 0.486], ["Hf", 0.9996, 0.3575, 0.8203], ["O", 0.8147, 0.3644, 0.6906], ["Zr", 0.9833, 0.541, 0.5672], ["O", 0.3759, 0.4887, 0.6072], ["Hf", 0.4713, 0.3901, 0.7549], ["O", 0.377, 0.4236, 0.8905], ["O", 0.4596, 0.9572, 0.8563], ["Hf", 0.6277, 0.628, 0.5584], ["O", 0.9575, 0.4596, 0.6257], ["O", 0.537, 0.7135, 0.8497], ["O", 0.5064, 0.0189, 0.6755]]}, "definitions": "The barrier for holes is the channel's valence edge less the insulator's, and that for electrons is the insulator's conduction edge less the channel's. By our own rule, the glass's valence edge passes over one filled level for every 20 anions, which in oxides usually puts it 0.2 to 0.7 eV under the highest, and with nitrogen can put it further. Its conduction edge passes over up to as many empty levels that are spread over fewer than ten atoms.", "run_times": ["r²SCAN and HSE06 on the channel's crystal in our DFT code (8 atoms): 227 s on 16 vCPUs (AMD EPYC).", "melt, quench and vibrations of the glass with PET-MAD, 6 runs (99 atoms): 1,323 to 3,395 s each on 4 vCPUs (AMD EPYC, Intel Xeon).", "r²SCAN relaxation of the glass in our DFT code, 6 runs (99 atoms): 97 to 280 s each on 16 vCPUs (AMD EPYC, Intel Xeon).", "levels of the glass in our DFT code, once with HSE06 and twice with dielectric-dependent PBE0, 6 runs (99 atoms): 339 to 911 s each on 16 vCPUs (AMD EPYC, Intel Xeon).", "melt and quench of the insulator on the channel with PET-MAD, 10 runs (224 atoms): 622 to 1,335 s each on 16 vCPUs (AMD EPYC, Intel Xeon).", "r²SCAN relaxation of the stack in our DFT code, 10 runs (224 atoms): 238 to 698 s each on 16 vCPUs (AMD EPYC, Intel Xeon)."]}